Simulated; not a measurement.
{"formula": "Fr2TlScF6", "space_group": "Fm-3m", "property": "relaxed structure and formation energy", "method": {"name": "r²SCAN", "program": "our DFT code", "known_error": "On oxides and halides in our tests, it missed measured formation enthalpies by 0.07 eV per atom and volumes by 1% on average."}, "notes": ["A learned potential took the relaxation's first steps, and DFT finished it. No distortion of lower symmetry was looked for, except any that an order of spins or orbitals brings, so the crystal may be unstable against one.", "The values with spin–orbit coupling rest on a further run, with no atom moved. All the others leave it out. In our tests on six compounds, our DFT code and VASP differed by 0.01 eV per atom on average in the coupling's effect on the formation energy.", "The hull is built from a list of measured and predicted phases of these elements, in the same method. Most of those were relaxed by a learned potential and then loosely by DFT, which in a few left the potential's cell as it was.", "Our list of phases has no other structure of this formula, so none was compared.", "Nearly all the compounds of Fr from which the hull is built are copies of like elements' compounds, so a missing competing phase is likelier than usual.", "Francium has no stable isotope, so this crystal is radioactive.", "The gap of a halide in r²SCAN is typically 25 to 35% too narrow, by our tests.", "With spin–orbit coupling a gap in r²SCAN is usually too narrow, so it needn't be nearer the real one than the gap without."], "structure": {"cell": {"a": 9.441}, "sites": [["Fr", "8c", 0.25, 0.25, 0.25], ["Tl", "4a", 0, 0, 0], ["Sc", "4b", 0.5, 0.5, 0.5], ["F", "24e", 0.2858, 0, 0]], "relaxed_in": "r²SCAN", "before_relaxation": {"source": "a guess, made by putting other elements into another crystal's structure, with its cell estimated from like compounds, by learned potentials and a fit to DFT's volumes", "space_group": "Fm-3m", "cell": {"a": 9.493}, "sites": [["Fr", "8c", 0.25, 0.25, 0.25], ["Tl", "4a", 0, 0, 0], ["Sc", "4b", 0.5, 0.5, 0.5], ["F", "24e", 0.2844, 0, 0]]}}, "values": {"formation_energy_eV_per_atom": -3.316, "energy_above_hull_meV_per_atom": 0, "band_gap_eV": 5.56, "gap_is_direct": false, "least_direct_gap_eV": 5.86, "density_g_per_cm3": 6.39, "volume_Å3_per_atom": 21.03, "magnetic_order": "none", "formation_energy_with_spin_orbit_eV_per_atom": -3.297, "band_gap_with_spin_orbit_eV": 5.21, "least_direct_gap_with_spin_orbit_eV": 5.31, "dimensions_of_bonding": 3, "is_polar": false, "nearest_neighbours_Å": {"Sc–F": 2.02, "Tl–F": 2.7, "Fr–F": 3.35}, "neighbours": {"Fr": "12 F at 3.35 Å [distorted FrF₁₂ cuboctahedron]", "Tl": "6 F at 2.70 Å [TlF₆ octahedron]", "Sc": "6 F at 2.02 Å [ScF₆ octahedron]", "F": "1 Sc at 2.02 Å, 1 Tl at 2.70 Å (Sc–F–Tl 180°) and 4 Fr at 3.35 Å"}, "lowest_mixture_of_other_formulas": [{"formula": "Fr2ScF5", "space_group": "P4/mmm", "share_of_atoms": 0.8, "formation_energy_eV_per_atom": -3.639, "structure_is_by_analogy": true}, {"formula": "TlF", "space_group": "Pbcm", "share_of_atoms": 0.2, "formation_energy_eV_per_atom": -1.882, "structure_is_from": "the Materials Project"}], "energy_above_that_mixture_meV_per_atom": -28}, "notes_on_the_results": {"notes": ["Through its 6 F, Tl shares corners with 6 Sc. Through its 6 F, Sc shares corners with 6 Tl. That count leaves out Fr.", "The formation energy is relative to bcc Fr (a calculated form, as the solid has never been made), hcp Tl, hcp Sc (ferromagnetic in r²SCAN, unlike the real metal; the moments lower that metal by about 40 meV per Sc atom) and F₂ molecules.", "The relaxed crystal is itself among the listed phases, one built by analogy with a form of Cs₂TlScF₆.", "No moments survive from a start with parallel spins.", "The band gap is indirect, from L to a point near k = (0.52, 0, 0). The least direct gap lies at L. Here k is in the reciprocal axes of the conventional cell."]}, "run_times": {"relaxation_and_ground_state": ["The learned potential PET-MAD, first guess at the structure, which DFT may not use (10 atoms): 13 s on 4 vCPUs (AMD EPYC).", "Our DFT code, r²SCAN single point, 3 runs (10 atoms): from 6 s (3×3×3 k-mesh) to 18 s (4×4×4 k-mesh, spin-polarised) on 4 vCPUs (Intel Xeon), summing to 33 s.", "Our DFT code, r²SCAN relaxation (10 atoms, 4×4×4 k-mesh, 4 steps): 24 s on 4 vCPUs (Intel Xeon).", "Our DFT code, r²SCAN single point with band energies, 4 runs (10 atoms, 4×4×4 k-mesh): from 7 s (bands at 11 k-points) to 12 s (bands at 20 k-points) on 4 vCPUs (Intel Xeon), summing to 42 s.", "Our DFT code, r²SCAN+SOC single point with band energies (10 atoms, 3×3×3 k-mesh, bands at 9 k-points): 40 s on 4 vCPUs (Intel Xeon).", "Our DFT code, r²SCAN+SOC single point with band energies (10 atoms, 3×3×3 k-mesh, with a search for the band edges over many further k-points): 76 s on 16 vCPUs (Intel Xeon).", "Together these used 30 vCPU-minutes."]}}